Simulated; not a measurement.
{"formula": "Cd4SeS3", "space_group": "Pmn2_1", "property": "point defect", "of": {"defect": "Li on Cd's site", "site": ["Cd", "2a", 0, 0.163, 0]}, "method": {"name": "HSE06 supercell at one k-point, with the atoms held where r²SCAN+rVV10 left them after a search in PBEsol, and corrected for its size", "program": "VASP 6.6.1, with our DFT code for the band gap and the permittivities, and pydefect 0.10.1 for the correction", "known_error": "Only two deep acceptors' levels were checked, which were 0.06 and 0.13 eV deeper than measured; it binds localised holes less deeply than our study in r²SCAN, by up to 2 eV in the widest gaps."}, "notes": ["This Li has no valence electron left to give once the defect's charge is −1, so at +1 the further holes are on the host's atoms. Only the nearest neighbours are listed, so longer bonds may be left out.", "The remaining notes are on the crystal's structure and ground state.", "The gap in r²SCAN+rVV10 is typically 20 to 30% too narrow, by our tests."], "caution": "Some of these results are doubtful; see the notes after them.", "structure": {"cell": {"a": 8.371, "b": 7.25, "c": 6.812}, "sites": [["Cd", "2a", 0, 0.163, 0], ["Cd", "2a", 0, 0.8217, 0.4838], ["Cd", "4b", 0.2439, 0.6624, 0.9828], ["Se", "2a", 0, 0.1649, 0.6116], ["S", "2a", 0, 0.8295, 0.1113], ["S", "4b", 0.2491, 0.3342, 0.1104]], "relaxed_in": "r²SCAN+rVV10", "starting_structure": "a calculated one from the Alexandria database"}, "values": {"host_band_gap_eV": 2.04, "stable_charges": null, "transition_levels": [{"charges": "+1/-1", "above_valence_band_eV": null, "below_conduction_band_eV": null}]}, "ground_state": {"method": "r²SCAN+rVV10", "program": "our DFT code", "energy_above_hull_meV_per_atom": 2, "magnetic_order": "none"}, "notes_on_the_results": {"notes": ["Charges from +1 to −1 were calculated, in a supercell of 48 atoms whose images lie 9.9 Å apart. There, at one mean-value k-point, away from Γ, VASP relaxed twelve defect structures with PBEsol, and then, with r²SCAN+rVV10, the best at each charge that the defect held. A relaxation stops, often at its first step in the second functional, once it is predicted to gain under 4 meV more in the first or 8 meV in the second, and that gain is counted. One that runs out of steps may have up to 50 meV left. The size correction (after Kumagai and Oba) uses a static permittivity of 8.8 to 9.4 by axis. Of three sites it is on the one that is lowest at a charge of −1, by 0.01 and 0.01 eV in PBEsol. Its other charges were started only there, and on another site its levels may differ.", "VASP then ran HSE06 on three of the defect's structures and on the perfect cell, with the atoms held. Those are the states that were stable in r²SCAN or might become so, and the hybrid hasn't tested any other charge. The valence-band top is the perfect cell's highest level, moved by r²SCAN's step from its k-point to the true top, and the gap of 2.0 eV is HSE06's by our DFT code.", "As the Fermi level rises through the gap, the defect's charge seems to go from +1 to −1. (+1/−1) isn't settled: at a charge of 0, the study in r²SCAN, with self-interaction taken out, traps its hole, and the hybrid binds it less than that study does, and by under 0.6 eV if at all, on a structure from that study. Whatever that state's energy, the charges +1 and −1 cross 0.25 eV above the valence-band top and 1.80 eV below the conduction-band bottom, so the acceptor level is at least that deep. The charge of +1 may not be stable at all, since the state at a charge of 0 may lie lower.", "Counting from the valence-band top, the study from r²SCAN+rVV10's energies, in the same gap, has (0/−1) at 0.32 eV. That study's energy at a charge of 0 isn't plain r²SCAN's, whose self-interaction tends to spread a carrier. The trapped hole's energy is taken from its orbital, as calculated in the same structure without that carrier.", "At a charge of −1, it has 3 S at 2.45 Å and 1 Se at 2.57 Å, where Cd had 3 S at 2.54 Å and 1 Se at 2.65 Å. At a charge of +1, it has 3 S at 2.29 to 2.40 Å and 1 Se at 2.43 Å, where Cd had 3 S at 2.54 Å and 1 Se at 2.65 Å, and lies 0.4 Å off the site, and 2 S atoms have moved 1.1 Å off their sites, and two S have formed a bond of 2.12 Å.", "With self-interaction taken out, the study in r²SCAN traps a hole 0.32 eV from the valence-band top, at a charge of 0. Methods can differ by half an eV or more on such a carrier, even on one structure.", "These further numbers aren't settled. A state at a charge of 0 isn't counted, since a carrier is bound less than in r²SCAN with its self-interaction taken out. If it is counted, then by HSE06's own states, at +1, 0 and −1, the metastable (0/−1) lies 0.06 eV above the valence-band top.", "No starting structure put a second hole into the first one's distortion, so a state with two may lie lower than any here, which would deepen its level or add one."]}, "run_times": {"this_property": ["Our DFT code, r²SCAN single point, 2 runs (16 atoms): 15 s (24 k-points) and 40 s (96 k-points) on 4 vCPUs (AMD EPYC).", "Our DFT code, r²SCAN single point with band energies (16 atoms, 24 k-points, bands at 72 k-points): 18 s on 16 vCPUs (AMD EPYC).", "Our DFT code, r²SCAN single point with band energies (16 atoms, 24 k-points, bands at 5 k-points): 21 s on 4 vCPUs (AMD EPYC).", "Our DFT code, HSE06 single point (16 atoms, 36 k-points): 2.8 min on 16 vCPUs (AMD EPYC).", "Our DFT code, r²SCAN single point with band energies (16 atoms, 54 k-points, bands at 4 k-points): 33 s on 4 vCPUs (Intel Xeon Platinum 8259CL).", "Our DFT code, r²SCAN DFPT Γ-point phonons, permittivity and Born charges with their ground state (16 atoms, 36 k-points, 100-point k-mesh for the density and further k-points of its own for the field's response): 7.2 min on 4 vCPUs (Intel Xeon 6975P-C).", "pydefect, finite-size charge corrections, 20 runs: 2 to 3 s each on 4 vCPUs, summing to 41 s.", "Its runs, timed or not, include those on the perfect crystal, and the semilocal search for the defect's structures."]}}